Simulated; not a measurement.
{"formula": "HfTiO4", "space_group": "I4_1md", "property": "band gap", "method": {"name": "HSE06, without phonons or spin–orbit coupling, but for the values that name the coupling", "program": "dft", "known_error": "In our tests on 25 oxides of early transition metals to which it gave 2 to 4 eV, HSE06 missed the measured gap, mostly an edge of absorption, by 0.4 eV on average, and was usually too wide."}, "notes": ["HSE06's band edges were sought on its k-mesh, at points where the ground state's bands lie at or near their edges, and where its own levels pointed to a narrower gap. So a place that symmetry doesn't fix is usually taken from those bands, and is only rough.", "The change that spin–orbit coupling makes to the gap is from HSE06 made self-consistent with it.", "Coordinates of k are in the reciprocal axes of the conventional cell."], "values": {"band_gap_eV": 3.97, "gap_type": "indirect", "valence_top_at": "Γ", "conduction_bottom_at": "near k = (0.44, 0.44, 0)", "least_direct_gap_eV": 4.16, "least_direct_gap_at": "Γ", "band_gap_with_spin_orbit_eV": 3.96, "least_direct_gap_with_spin_orbit_eV": 4.16}, "measured": ["Measured on HfTiO4 (orthorhombic, Pbcn): optical gap 3.42 eV (film, annealed, indirect allowed transition, XPS Hf:Ti 0.38:0.62, optical absorption).", "Measured on HfTiO4 (orthorhombic, Pbcn): optical gap 3.42 eV (nanostructure, nanocrystalline sputtered film, allowed indirect transition, optical transmission).", "Measured on HfTiO4 (orthorhombic, Pbcn): optical gap 3.42 eV (film, as deposited, indirect allowed transition, XPS Hf:Ti 0.48:0.52, optical absorption)."], "structure": {"cell": {"a": 6.678, "c": 6.177}, "sites": [["Hf", "4a", 0, 0, 0], ["Ti", "4a", 0, 0, 0.4995], ["O", "8b", 0, 0.1923, 0.2641], ["O", "8b", 0, 0.1966, 0.7374]], "relaxed_in": "r²SCAN", "starting_structure": "a calculated one from the Alexandria database"}, "ground_state": {"method": "r²SCAN", "program": "dft", "energy_above_hull_meV_per_atom": 50, "band_gap_eV": 2.78, "band_gap_with_spin_orbit_eV": 2.77, "magnetic_order": "none"}, "notes_on_the_results": {"notes": ["The remaining notes are on the crystal's structure and ground state.", "Another structure of this formula, one from the Materials Project in space group P1, lies 21 meV per atom below the crystal."]}, "run_times": {"this_property": ["HSE06 single point with band energies, 2 runs (12 atoms, bands at 1 k-point): 15 s (3×3×3 k-mesh) and 23 s (4×4×4 k-mesh) on 16 vCPUs (AMD EPYC).", "HSE06+SOC single point with band energies (12 atoms, 3×3×3 k-mesh, bands at 1 k-point): 78 s on 16 vCPUs (AMD EPYC).", "Together these used 31 vCPU-minutes."]}}